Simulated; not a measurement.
{"formula": "La2CuAl7", "space_group": "P4mm", "property": "surface energy and work function", "of": {"face": "(1 1 2)", "terminations": ["CuAl, with La2Al4 at 0.65 Å beneath it as cut", "Al, with Al at 0.11 Å and La2Al4 at 0.61 Å beneath it as cut"]}, "method": {"name": "r²SCAN on a slab", "program": "dft", "known_error": "In our r²SCAN tests, work functions were 0.2 eV too low on average and up to 0.7 (37 faces of 16 crystals), and five elements' mean surface energies within 21% of measurement; compounds' are untested."}, "notes": ["The surface stress is rough: in our test on one face of a metal, it went from 0.8 to 1.9 N/m with the mesh and the thickness.", "The cut breaks 18.3 La–Al (3.23 to 3.57 Å), 13.1 Al–Al (2.64 to 3.05 Å), 2.6 Cu–Al (2.49 Å) and 2.6 La–Cu (3.34 Å) bonds per nm², for the two new faces together.", "The slab's two sides differ, so its energy and stress are their means, and any pair of numbers is in the order of the terminations.", "The slab is bare and stoichiometric. A learned potential (PET-OMat) chose its cut and starting positions, from which r²SCAN relaxed it, with its middle held. A reconstruction may have been missed, and no other thickness was tried."], "structure": {"cell": {"a": 4.31, "c": 10.951}, "sites": [["La", "1a", 0, 0, 0], ["La", "1b", 0.5, 0.5, 0.4979], ["Cu", "1a", 0, 0, 0.3736], ["Al", "1a", 0, 0, 0.5945], ["Al", "1b", 0.5, 0.5, 0.115], ["Al", "1b", 0.5, 0.5, 0.8816], ["Al", "2c", 0.5, 0, 0.2594], ["Al", "2c", 0.5, 0, 0.7417]], "relaxed_in": "r²SCAN", "starting_structure": "a calculated one from the Materials Project", "slab": {"atoms": 40, "thickness_A": 10.7, "surface_cell": {"a": 6.1, "b": 12.53, "gamma": 90.0}}}, "values": {"mean_surface_energy_J_per_m2": 1.04, "work_function_eV": [3.9, 4.07], "mean_tensile_surface_stress_averaged_over_directions_N_per_m": 1.3, "outer_atoms_move_out_from_slab_middle_A": [{"Cu": -0.44, "Al": 0.09}, {"Al": 0.12}]}, "ground_state": {"method": "r²SCAN", "program": "dft", "energy_above_hull_meV_per_atom": 0, "magnetic_order": "none"}, "notes_on_the_results": {"notes": ["Another cut of this face gives 1.11 J/m², as the mean of its two sides."]}, "run_times": {"this_property": ["The learned potential PET-OMat, first guess at the structure, which DFT may not use (10 atoms): 8 s on 4 vCPUs (AMD EPYC).", "The learned potential PET-OMat, screening and relaxations of candidate slabs, 3 runs (at most 112 atoms): from 28 s (1 face) to 4.1 min (13 faces) on 16 vCPUs (AMD EPYC), summing to 5.3 min.", "r²SCAN relaxation in a fixed cell, 5 runs (cell with vacuum): from 11 s (10 atoms, 81 k-points, 4 steps) to 3.1 min (80 atoms, 12 k-points, 5 steps) on 16 vCPUs, summing to 5.5 min.", "r²SCAN single point, 9 runs: from 8 s (10 atoms, 1,014 k-points) to 2.1 min (80 atoms, 27 k-points, cell with vacuum) on 16 vCPUs, summing to 7.4 min.", "r²SCAN single point (10 atoms, 169 k-points, cell with vacuum): 15 s on 4 vCPUs (AMD EPYC).", "Together these used 4.9 vCPU-hours.", "These runs were for 5 cuts of its faces together."]}}